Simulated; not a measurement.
{"formula": "Sn2SbCl7", "space_group": "C2/c", "property": "Bader charges", "method": {"name": "r²SCAN+rVV10, with Bader's analysis of the density", "program": "our DFT code", "known_error": "In our tests on over 100 crystals, our DFT code's and VASP's mean charges of an element differed by 0.01 e in the median, and by about 0.3 e at most, in perchlorates, where our DFT code's match a calculation with all the electrons."}, "notes": ["Sites are numbered by element in the order of the structure's list, and are given only where an element's atoms differ by 0.05 e or more.", "A Bader charge is not an oxidation state: in a salt it's usually smaller, and in an alloy it also counts how the atoms share the space.", "Our own script averages the atoms' charges, and gives any maximum of the density on a bond between two like atoms of a non-metal or metalloid to those atoms.", "The values leave out spin–orbit coupling.", "The remaining notes are on the crystal's structure and ground state.", "The gap of a halide in r²SCAN+rVV10 is typically 25 to 35% too narrow, by our tests."], "caution": "The crystal's structure or ground state is in some doubt; see the notes after the results.", "values": {"mean_charges_e": {"Sn": 1.3, "Sb": 1.7, "Cl": -0.61}, "charges_of_unlike_sites_e": {"Cl1": -0.66, "Cl2": -0.6, "Cl3": -0.58, "Cl4": -0.64}, "mean_basin_volumes_Å3": {"Sn": 27.7, "Sb": 22.6, "Cl": 30.2}}, "structure": {"cell": {"a": 16.006, "b": 9.187, "c": 11.007, "beta": 134.24}, "sites": [["Sn", "8f", 0.1231, 0.2066, 0.2017], ["Sb", "4e", 0, 0.7454, 0.25], ["Cl", "4e", 0, 0.3406, 0.25], ["Cl", "8f", 0.0794, 0.1866, 0.6109], ["Cl", "8f", 0.1509, 0.0834, 0.9616], ["Cl", "8f", 0.1416, 0.4343, 0.1046]], "relaxed_in": "r²SCAN+rVV10", "starting_structure": "a calculated one from the Alexandria database"}, "ground_state": {"method": "r²SCAN+rVV10", "program": "our DFT code", "energy_above_hull_meV_per_atom": 64, "magnetic_order": "none"}, "notes_on_the_results": {"notes": ["The remaining notes are on the crystal's structure and ground state.", "The crystal's relaxation moved far from the starting structure."]}, "run_times": {"this_property": ["Our DFT code, r²SCAN+rVV10 single point with Bader charges (20 atoms, 4×4×4 k-mesh): 28 s on 16 vCPUs (Intel Xeon)."]}}